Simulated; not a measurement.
{"formula": "CuAsOSe", "space_group": "P2_1", "property": "elastic stiffness", "method": {"name": "r²SCAN, from the stresses under strains of about 1% with the atoms relaxed, at 0 K", "program": "dft", "known_error": "In our tests of r²SCAN on semiconductors and insulators without moments, the bulk modulus was typically 6% from the measured one (167 crystals), and the shear modulus 4%, mostly too high (57)."}, "notes": ["The constants are the independent ones, in Voigt's notation, with x along a and y in the plane of a and b.", "The first three moduli are a polycrystal's, as Hill's means of Reuss's and Voigt's bounds, and they give the sound speeds and the Debye temperature. The hydrostatic bulk modulus is a single crystal's, in the limit of zero pressure. The minimum conductivity is Cahill's estimate of what vibrations alone would carry in the same solid fully disordered, at high temperature, and isn't the crystal's.", "An elastically stable crystal can still have unstable vibrations.", "The remaining notes are on the crystal's structure and ground state.", "r²SCAN puts Cu's and Ag's filled d levels too high, so such a compound's gap is typically 0.6 to 1.1 eV too narrow, and can close."], "caution": "The crystal's structure or ground state is in some doubt; see the notes after the results.", "structure": {"cell": {"a": 6.428, "b": 4.37, "c": 10.616, "beta": 89.7}, "sites": [["Cu", "2a", 0.028, 0, 0.0753], ["Cu", "2a", 0.3506, 0.764, 0.9642], ["As", "2a", 0.1614, 0.368, 0.4606], ["As", "2a", 0.3985, 0.1249, 0.707], ["O", "2a", 0.0958, 0.973, 0.4816], ["O", "2a", 0.3003, 0.4248, 0.6058], ["Se", "2a", 0.0804, 1.0129, 0.8377], ["Se", "2a", 0.4117, 0.9856, 0.1618]], "relaxed_in": "r²SCAN", "starting_structure": "a calculated one from the Open Quantum Materials Database"}, "values": {"bulk_modulus_GPa": 24.5, "shear_modulus_GPa": 15.9, "young_modulus_GPa": 39.2, "poisson_ratio": 0.23, "elastically_stable": true, "elastic_constants_GPa": {"C11": 55.5, "C12": 18.7, "C13": 19.4, "C22": 61.1, "C23": 6.3, "C33": 38.0, "C44": 14.5, "C55": 25.0, "C66": 13.8, "C15": 2.0, "C25": -0.3, "C35": 15.1, "C46": 5.2}, "density_g_per_cm3": 5.2, "hydrostatic_bulk_modulus_GPa": 22.0, "bulk_modulus_bounds_GPa": [22.0, 27.0], "shear_modulus_bounds_GPa": [13.8, 18.0], "universal_anisotropy_index": 1.7, "bulk_over_shear_modulus": 1.54, "young_moduli_along_x_y_z_GPa": [40.3, 54.8, 22.9], "linear_compressibilities_along_x_y_z_per_TPa": [4.46, 11.9, 29.1], "longitudinal_sound_speed_km_per_s": 2.97, "transverse_sound_speed_km_per_s": 1.75, "mean_sound_speed_km_per_s": 1.94, "debye_temperature_K": 218, "minimum_lattice_thermal_conductivity_W_per_m_K": 0.51}, "ground_state": {"method": "r²SCAN", "program": "dft", "energy_above_hull_meV_per_atom": 83, "magnetic_order": "none"}, "notes_on_the_results": {"notes": ["The remaining notes are on the crystal's structure and ground state.", "The crystal's relaxation moved far from the starting structure."]}, "run_times": {"this_property": ["r²SCAN relaxation in a fixed cell for the elastic constants, 9 runs (16 atoms, 180 k-points): from 88 s (5 steps) to 4.2 min (7 steps) on 16 vCPUs (Intel Xeon), summing to 24 min.", "r²SCAN single point for the elastic constants (16 atoms, 180 k-points): 26 s on 16 vCPUs (Intel Xeon).", "Together these used 6.5 vCPU-hours."]}}